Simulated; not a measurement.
{"material": "amorphous Si₆₂B₂₈Ca₁₀ oxynitride with 58% N", "nominal_atomic_percent": {"B": 11.84, "Ca": 4.23, "N": 33.47, "O": 24.24, "Si": 26.22}, "how_its_cells_were_made": "The learned potential PET-MAD-S 1.6 cooled 6 melts of about 102 atoms (starting temperature 3600 to 4400 K) at 99 to 120 K/ps, with its pressure corrected to DFT's, to 45% of their starting temperature, and then to 300 K in a few ps. VASP, in r²SCAN+rVV10 without spin, then relaxed each glass's atoms and volume at 0 K. Springs kept the hot anions from pairing. So fast a quench leaves more disorder than a real glass has, and the composition may really crystallise or unmix.", "caution": "Some of these results are doubtful; see the notes after them.", "cell": "Number 6 of 6. One cell's values scatter about the glass's.", "atoms_in_the_cell": {"B": 12, "Ca": 4, "N": 34, "O": 25, "Si": 27}, "structure": {"method": "A learned potential's quench, last relaxed in r²SCAN+rVV10 by our DFT code.", "cubic_cell_side_angstrom": 10.906, "positions_angstrom": {"B": [[9.44, 10.23, 9.09], [8.02, 10.07, 4.58], [8.47, 3.26, 9.63], [6.09, 10.71, 9.45], [2.52, 9.05, 5.06], [2.06, 8.09, 6.64], [10.17, 9.13, 3.12], [3.07, 3.82, 1.38], [1.92, 1.48, 1.03], [3.66, 7.92, 1.97], [3.98, 4.51, 10.16], [0.55, 0.74, 9.94]], "Ca": [[9.22, 2.48, 3.86], [0.6, 0.26, 5.48], [6.54, 3.93, 1.48], [10.56, 7.07, 8.69]], "N": [[6.27, 3.73, 8.38], [2.97, 4.9, 4.3], [1.47, 5.09, 8.86], [1.99, 7.57, 7.92], [4.45, 3.44, 6.36], [8.91, 9.07, 4.08], [9.52, 1.08, 6.47], [0.84, 6.27, 2.95], [6.5, 9.51, 10.18], [2.05, 0.54, 2.11], [8.28, 3.7, 10.83], [1.5, 1.21, 10.64], [4.12, 5.3, 8.98], [8.88, 6.47, 3.19], [9.34, 8.94, 9.57], [3.69, 6.77, 2.85], [4.58, 0.38, 5.98], [2.19, 2.81, 1.77], [3.05, 9.93, 4.06], [2.89, 4.61, 0.19], [5.68, 5.84, 6.63], [9.73, 4.09, 2.29], [2.26, 8.48, 1.81], [7.03, 7.12, 5.11], [7.9, 4.4, 5.92], [7.26, 10.09, 5.87], [10.38, 0.43, 9.12], [0.39, 9.79, 3.58], [6.8, 1.78, 6.69], [10.19, 4.98, 7.49], [2.24, 7.64, 5.18], [8.69, 2.75, 8.4], [10.22, 8.33, 1.84], [7.3, 7.7, 8.0]], "O": [[4.28, 4.13, 2.09], [5.73, 10.5, 8.13], [9.2, 6.12, 0.52], [5.21, 0.69, 3.39], [6.68, 10.36, 1.77], [5.84, 4.96, 3.87], [5.11, 8.54, 6.44], [0.44, 2.55, 8.16], [0.04, 4.2, 10.81], [8.21, 10.58, 8.32], [0.48, 1.94, 3.96], [4.4, 1.84, 8.31], [10.3, 4.65, 4.74], [4.78, 8.5, 1.35], [9.53, 6.87, 5.77], [3.16, 5.56, 6.74], [6.17, 1.11, 9.96], [3.02, 1.77, 4.37], [1.57, 3.69, 6.36], [4.88, 3.43, 10.5], [7.39, 7.88, 1.27], [7.92, 0.35, 3.86], [2.06, 9.51, 6.33], [7.18, 2.14, 2.36], [0.99, 6.64, 0.18]], "Si": [[6.32, 7.42, 6.7], [9.49, 5.23, 6.05], [6.28, 9.05, 0.92], [7.96, 0.47, 6.78], [8.86, 7.28, 1.64], [5.01, 4.68, 7.61], [9.56, 4.49, 0.71], [7.48, 3.27, 7.24], [1.87, 1.9, 3.19], [7.7, 8.82, 9.07], [1.34, 5.11, 10.54], [2.27, 6.47, 3.92], [5.01, 1.85, 6.76], [0.84, 7.46, 1.64], [8.58, 7.45, 4.56], [0.67, 4.1, 7.69], [6.62, 5.46, 5.27], [10.01, 1.7, 7.97], [6.71, 0.7, 2.79], [1.87, 9.9, 2.74], [5.63, 10.05, 6.56], [5.49, 2.47, 9.32], [2.69, 6.08, 8.2], [3.98, 0.43, 4.39], [3.0, 4.21, 5.84], [4.31, 5.22, 3.31], [10.25, 5.35, 3.26]]}}, "density": {"method": "The volume that VASP's r²SCAN+rVV10 gave after the learned potential's quench.", "known_error": "It was 4% from the measured density (root mean square) in 45 oxide glasses and dense films.", "g_per_cm3": 2.46}, "thermal_conductivity": {"method": "Calculated by the harmonic theory of Allen and Feldman, in r²SCAN+rVV10 without spin, by our plane-wave PAW DFT code. That relaxed the cell's atoms again at its volume, to 0.003 eV/Å, and found its force constants by perturbation theory, at 500 eV and Γ. They were interpolated to 4×4×4 wavevectors, with the long-ranged forces of the Born charges. A mode's diffusivity sums its couplings to the others by the heat flux, and we gave that sum's delta function a Gaussian's standard deviation of 1.7 meV, which is four spacings of the lower half of the modes. The modes have Bose–Einstein statistics, and the structure is frozen at every temperature. Anharmonicity, the long free paths of sound waves, any electrons' heat and a film's interfaces are left out.", "known_error": "It usually reads low, and it failed its check on films. For about 55 bulk oxide glasses at room temperature, it gave a median 0.8 of the measured value, and 0.65 to 1.1 for eight in ten. About a quarter of those were measured as diffusivities, which we multiplied by our own heat capacities. For 19 oxide and nitride films the median was 0.8 too, but that range was 0.5 to 1.6, and it predicted the changes between one laboratory's films no better than assuming none. In–Zn and In–Ga–Zn oxides read 0.45 to 0.75, and no oxide of Hf or Zr could be checked. Other temperatures are nearly unchecked, and the cold values can be much lower still, as Si₃N₄'s was at 100 K.", "at_300_k_w_per_m_k": 0.888, "along_x_y_and_z_at_300_k_w_per_m_k": [0.936, 0.877, 0.851], "by_temperature_w_per_m_k": {"100 K": 0.366, "150 K": 0.552, "200 K": 0.695, "250 K": 0.804, "300 K": 0.888, "400 K": 1.01, "500 K": 1.08, "600 K": 1.13}}, "dielectric_response": {"method": "Perturbation theory in r²SCAN+rVV10 by our DFT code, on a shifted 2×2×2 mesh, with the ions' part from the harmonic modes at Γ. One soft mode can dominate that part in a cell.", "known_error": "These weren't themselves checked against measurements. In 356 oxide cells both constants were a median 2% above those of a method in VASP, whose static constant erred by about 25% against measured oxides. That one was 1.6 to 1.8 times too high for five of nine films with much La or Zr, and only 0.4 to 0.6 of the four highest measured constants, those of Nb₂O₅, SrTa₂O₆, LaLuO₃ and a bismuth borate.", "electronic_dielectric_constant": 3.04, "static_dielectric_constant": 6.88, "mean_born_charges_e": {"B": 2.06, "Ca": 2.44, "N": -2.14, "O": -1.86, "Si": 3.14}}, "notes_on_the_results": {"caution": ["In this cell, as last relaxed in r²SCAN+rVV10 by our DFT code, boron has only two neighbours within 2 Å at 2 of 12 sites. The learned potential's fast quench often leaves such atoms, which a real glass needn't have. In r²SCAN+rVV10, cells with them typically have a harmonic mode at 1,800 to 2,100 cm⁻¹, which cells without them lack."]}, "run_times": ["r²SCAN+rVV10 relaxation, perturbation theory with a field and Allen–Feldman sums in our DFT code (102 atoms): 357 s on 16 vCPUs (AMD EPYC)."]}